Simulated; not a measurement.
{"formula": "MgWO4", "space_group": "P2/c", "property": "relaxed structure and ground state", "method": {"name": "r²SCAN+D4", "program": "dft", "in_general": "The crystal is relaxed with density functional theory in a plane-wave PAW code, using r²SCAN+D4, with spin. That is r²SCAN, a meta-GGA functional, with the D4 correction for dispersion forces. DFT starts from a learned potential's guess (PET-MAD or PET-OMat) where that lies near the starting structure, and from the starting structure too where the guess goes far. A few collinear magnetic orders are tried wherever a moment survives, and the relaxation keeps the starting symmetry unless such an order lowers it. All this is at 0 K, for perfectly ordered crystals, without zero-point energy, spin–orbit coupling or a Hubbard U. D4 adds an attraction between pairs of atoms, whose strength goes by their elements, their numbers of neighbours and their estimated charges, and a term for triples. For many elements the pairs' strength can change abruptly with the number of neighbours, which put steps of up to 40 meV per atom in the energies of their measured crystals as we scaled the cells. Such steps turned up with Be, Na, Mg, K, Ca, Cr, Mn, Fe, Co, Ni, Rb, Sr, Tc, Ru, Pd, In, Sn, Cs, Ba, Eu, Re, Os, Tl and Pb, though seldom with some of them. Smaller ones, of up to about 7 meV per atom, also turned up with some of the other elements, most often Mo and W."}, "notes": ["The dispersion term of r²SCAN+D4 can change abruptly with an atom's number of neighbours. As we scaled measured crystals' cells, this put steps of up to 29 meV per atom in the energies of some with Mg. We didn't check this crystal or its elements' references for such a step. One could make its cell and energy wrong."], "values": {"volume_Å3_per_atom": 10.84, "density_g_per_cm3": 6.95, "formation_energy_eV_per_atom": -2.696, "band_gap_eV": 3.81, "least_direct_gap_eV": 3.89, "magnetic_order": "none"}, "structure": {"cell": {"a": 4.671, "b": 5.669, "c": 4.912, "beta": 90.47}, "sites": [["Mg", "2e", 0, 0.1709, 0.25], ["W", "2f", 0.5, 0.683, 0.25], ["O", "4g", 0.2427, 0.1221, 0.599], ["O", "4g", 0.2833, 0.3927, 0.0636]], "relaxed_in": "r²SCAN+D4", "starting_structure": "a measured one from the Crystallography Open Database", "before_relaxation": {"space_group": "P2/c", "cell": {"a": 4.695, "b": 5.683, "c": 4.937, "beta": 90.93}, "sites": [["Mg", "2e", 0, 0.175, 0.25], ["W", "2f", 0.5, 0.6818, 0.25], ["O", "4g", 0.245, 0.123, 0.599], ["O", "4g", 0.28, 0.394, 0.065]]}}, "measured": ["Measured at an unlisted temperature: a = 4.695 Å, b = 5.683 Å, c = 4.937 Å and β = 90.93° (Zeitschrift für Kristallographie 207, 193, 1993; COD 9013903). The relaxed volume is 1.2% smaller. In the measured cell, the relaxed fractional coordinates put every atom within 0.03 Å of its measured place."], "notes_on_the_results": {"notes": ["Relaxed MgWO₄: space group P2/c, 12 atoms in the primitive cell, 10.84 Å³ per atom, 6.95 g/cm³", "Neighbours: Mg has 6 O (2 at 2.05, 2 at 2.07 and 2 at 2.15 Å) [MgO₆ octahedron, angles 79 to 104°]. W has 6 O (2 at 1.79, 2 at 1.90 and 2 at 2.13 Å) [WO₆ octahedron, uneven bonds, angles 74 to 104°]. O1 has 1 W at 1.79 Å and 2 Mg at 2.07 and 2.15 Å. O2 has 2 W at 1.90 and 2.13 Å and 1 Mg at 2.05 Å. The shortest Mg–Mg distance is 3.13 Å, W–W 3.22 Å and Mg–W 3.48 Å.", "Formation energy: −2.696 eV per atom, from hcp Mg (space group P6_3/mmc), bcc W (space group Im-3m) and O₂ molecules.", "Magnetism: no moments survive from a start with parallel spins.", "Band gap (r²SCAN+D4): 3.81 eV, indirect, from the zone-boundary point k = (0.5, 0, 0) to the zone-boundary point k = (0, 0.5, 0). The least direct gap is 3.89 eV, at the zone-boundary point k = (0, 0.5, 0). Here k is in the reciprocal axes of the conventional cell."]}, "run_times": {"this_calculation": ["r²SCAN+D4 single point, 2 runs (12 atoms): 10 s (300 k-points) and 16 s (72 k-points, spin-polarised) on 4 vCPUs (Intel Xeon).", "r²SCAN+D4 relaxation (12 atoms, 72 k-points, 5 steps): 19 s on 4 vCPUs (Intel Xeon).", "r²SCAN+D4 single point with band energies (12 atoms, 72 k-points, bands at 163 k-points): 5 s on 16 vCPUs (Intel Xeon).", "r²SCAN+D4 single point with band energies, 2 runs (12 atoms, 72 k-points): 6 s (bands at 30 k-points) and 6 s (bands at 10 k-points) on 4 vCPUs (Intel Xeon).", "Together these used 5.1 vCPU-minutes."]}}